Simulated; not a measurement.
{"formula": "Cs3Tl2InCl6", "space_group": "C2/m", "property": "effective masses", "method": {"name": "r²SCAN+rVV10 without spin–orbit coupling or phonons, as the bare bands' conductivity masses, averaged over each edge's carriers at 300 K", "program": "Our DFT code and BoltzTraP2 26.3.1", "known_error": "We have no test on bands as narrow as its holes', whose masses depend strongly on the functional, and whose real carriers often hop as small polarons, while in our tests the electrons' masses of 12 semiconductors were 8% off HSE06's."}, "notes": ["A carrier's mass is the harmonic mean over directions.", "The distance to the next band is the least at one k-point, among the states within 0.1 eV of the edge.", "Spin–orbit coupling on its heavy atoms can change the masses markedly.", "Coordinates of k are in the reciprocal axes of the conventional cell.", "The remaining notes are on the crystal's structure and ground state.", "Without spin–orbit coupling, the gap in r²SCAN+rVV10 of a halide of Tl or Pb is typically about 10% too narrow.", "With spin–orbit coupling a gap in r²SCAN+rVV10 is usually too narrow, so it needn't be nearer the real one than the gap without."], "values": {"electron_mass_mₑ": 0.52, "electron_masses_by_direction_mₑ": {"along a": 0.48, "along b": 0.48, "normal to the ab plane": 0.63}, "electron_density_of_states_mass_mₑ": 0.51, "effective_density_of_conduction_states_at_300_K_per_cm3": 9.1e+18, "conduction_bottom_at": "zone-boundary point k = (0, 0, 0.5)", "distance_to_the_next_conduction_band_eV": 1.28, "hole_mass_mₑ": 7.7, "hole_masses_by_direction_mₑ": {"along [10−1]": 3.0, "at 2° from [101]": 34, "along b": 46}, "hole_density_of_states_mass_mₑ": 9.6, "effective_density_of_valence_states_at_300_K_per_cm3": 7.4e+20, "valence_top_at": "zone-boundary point k = (0, 0, 0.5)", "distance_to_the_next_valence_band_eV": 0.61}, "structure": {"cell": {"a": 8.164, "b": 14.141, "c": 8.044, "beta": 109.77}, "sites": [["Cs", "2a", 0, 0, 0], ["Cs", "4g", 0, 0.3333, 0], ["Tl", "4h", 0, 0.1667, 0.5], ["In", "2d", 0, 0.5, 0.5], ["Cl", "4i", 0.2429, 0, 0.7267], ["Cl", "8j", 0.2419, 0.3337, 0.7267]], "relaxed_in": "r²SCAN+rVV10", "starting_structure": "a calculated one from the Alexandria database"}, "ground_state": {"method": "r²SCAN+rVV10", "program": "our DFT code", "energy_above_hull_meV_per_atom": 76, "magnetic_order": "none"}, "repeats": [{"of": "a calculation of effective masses", "report": ["Carrier masses, on the structure that our DFT code relaxed, by BoltzTraP2 on VASP's bands in r²SCAN+rVV10 without spin–orbit coupling, whose gap is 3.10 eV. They are averaged over the carriers in all of a band edge's valleys at 300 K, with one relaxation time. Below, k is in the reciprocal axes of the conventional cell.", "Electrons, whose edge lies at the zone-boundary point k = (0, 0, 0.5): 0.48 mₑ along b, 0.48 along a and 0.63 normal to the ab plane, with a harmonic mean of 0.52. Their density-of-states mass, with all bands and valleys, is 0.51 mₑ. At the edge's own wavevector, the next band lies 1.54 eV higher. Among the states within 0.1 eV of the edge, that vertical distance falls to about 1.28 eV.", "Holes, whose edge lies at the zone-boundary point k = (0, 0, 0.5): 2.97 mₑ along [10−1], 34.1 at 2° from [101] and 46.9 along b, with a harmonic mean of 7.75. Their density-of-states mass, with all bands and valleys, is 9.59 mₑ. At the edge's own wavevector, the next band lies 0.68 eV lower. Among the states within 0.1 eV of the edge, that vertical distance falls to about 0.62 eV.", "Each run chooses its own uniform k-mesh, which here has 125 points, so part of any difference from another run may be the mesh's."], "run_times": {"this_calculation": ["BoltzTraP2, band interpolation and Boltzmann transport (12 atoms, 2 bands, 387 irreducible k-points): 3 s on 4 vCPUs (Intel Xeon)."]}}], "run_times": {"this_property": ["Our DFT code, r²SCAN+rVV10 single point with band energies, 5 runs (12 atoms, 3×3×3 k-mesh): from 11 s (bands at 39 k-points) to 53 s (bands at 320 k-points) on 16 vCPUs (Intel Xeon), summing to 2.4 min.", "Our DFT code, r²SCAN+rVV10 single point with band energies (12 atoms, 3×3×3 k-mesh, bands at 1 k-point): 10 s on 4 vCPUs (Intel Xeon).", "BoltzTraP2, band interpolation and Boltzmann transport (12 atoms, 2 bands, 387 irreducible k-points): 5 s on 4 vCPUs (AMD EPYC).", "Together these used 39 vCPU-minutes."]}}